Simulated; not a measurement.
{"formula": "MgIn2GeN4", "space_group": "I-42m", "property": "piezoelectric response", "method": {"name": "r²SCAN, from the Berry phases and stresses of strained cells, the Born charges and the vibrations at Γ, at 0 K", "program": "dft", "known_error": "In our tests of r²SCAN on three crystals like wurtzite, d₃₃ was 2 to 20% from the measured one, and a soft crystal's coefficients, or those whose electrons' and atoms' parts largely cancel, can be much further off."}, "notes": ["The coefficients are the independent ones of one domain, in Voigt's notation, with x along a and y in the plane of a and b. e is for a held strain, and d for a free crystal. Both change sign in the inverted crystal.", "The remaining notes are on the crystal's structure and ground state.", "The gap in r²SCAN is typically 20 to 30% too narrow, by our tests."], "structure": {"cell": {"a": 4.838, "c": 9.295}, "sites": [["Mg", "2a", 0, 0, 0], ["In", "4d", 0, 0.5, 0.25], ["Ge", "2b", 0, 0, 0.5], ["N", "8i", 0.2295, 0.2295, 0.3891]], "relaxed_in": "r²SCAN", "starting_structure": "a calculated one from the Alexandria database"}, "values": {"largest_longitudinal_e_C_per_m2": 0.71, "largest_longitudinal_d_pC_per_N": 3.5, "largest_shear_d_pC_per_N": 7.4, "size_of_hydrostatic_d_pC_per_N": 0.0, "largest_longitudinal_g_mV_m_per_N": 35.3, "largest_thickness_coupling_k2_percent": 1.8, "largest_shear_thickness_coupling_k2_percent": 4.0, "largest_clamped_film_e31f_C_per_m2": 0.71, "largest_harvesting_figure_GPa": 5.1, "e_C_per_m2": {"e14": -0.57, "e36": -0.71}, "d_pC_per_N": {"d14": -5.3, "d36": -7.4}, "elastic_constants_GPa": {"C11": 212, "C12": 113, "C13": 127, "C33": 187, "C44": 107, "C66": 95.1}}, "ground_state": {"method": "r²SCAN", "program": "dft", "energy_above_hull_meV_per_atom": 40, "magnetic_order": "none"}, "notes_on_the_results": {"notes": ["The longitudinal e is largest in size along (x, y, z) = (0.58, 0.58, 0.58), at −0.71 C/m². Of that, +0.85 comes from the electrons with the atoms held, and −1.56 from the atoms' shifts.", "A plate's most nearly longitudinal thickness vibration has a coupling k² of up to 1.8%, with the plate's normal along (x, y, z) = (0.58, 0.58, 0.57). Along it, the static permittivity with the cell held is 10.7, and the stiffness against stretching is 287 GPa. A shear thickness vibration's k² is up to 4.0%, with the normal along (x, y, z) = (0.72, 0.00, 0.69). Its motion is along (x, y, z) = (0.00, 1.00, 0.00), with an e of 0.64 C/m² in size and a stiffness at zero field of 101 GPa. The static permittivity along that normal is 10.8.", "In a film that its substrate holds in the plane, the transverse coefficient e₃₁,f, which is the charge on its faces for a stretch in the plane, is up to 0.71 C/m² in size, with the film's normal along c. With that normal, e₃₁,f is −0.71 C/m² for a stretch along (x, y, z) = (0.71, 0.71, 0.00), against +0.71 for one across that. Of the −0.71, +0.72 comes from the electrons with the atoms held, and −1.43 from the atoms' shifts, to which the vibration at 476 cm⁻¹ (79% N and 14% Mg, by kinetic energy) gives −0.83. The harvesting figure e₃₁,f²/ε is up to 5.1 GPa, with the normal along c, where the film's relative permittivity is 11.0.", "In size, the largest longitudinal d is 3.5 pC/N, along (x, y, z) = (0.58, 0.58, 0.58). The largest voltage coefficient g of a plate with electrodes on its faces, which is d over the free crystal's permittivity, both along its normal, is 35.3 mV m/N, along (x, y, z) = (0.58, 0.58, 0.57). The largest shear coefficient of any cut is 7.4 pC/N in size, with the field along c, and the shear in the plane normal to the field. The crystal isn't polar, so an equal pressure on all sides gives no polarisation."]}, "run_times": {"this_property": ["r²SCAN DFPT Γ-point phonons, permittivity and Born charges with their ground state (8 atoms, 200 k-points, further k-points of its own for the field's response): 60 s on 16 vCPUs (AMD EPYC).", "r²SCAN single point with Berry-phase polarisation, 5 runs (8 atoms, 7×7×7 k-mesh): 21 to 42 s each on 4 vCPUs (AMD EPYC), summing to 2.8 min.", "Together these used 27 vCPU-minutes."]}}